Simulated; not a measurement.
{"formula": "MoNBr3", "space_group": "P-1", "property": "relaxed structure and formation energy", "method": {"name": "r²SCAN+rVV10", "program": "dft", "known_error": "On layered crystals in our tests, it missed measured formation enthalpies by 0.08 eV per atom and volumes by 1.9% on average. Its competing phases and elements may have used any of our builds. Put on one zero, their energies agreed within 0.13 meV per atom in nine of ten, but about one magnetic run in fifty ended in another state."}, "notes": ["A learned potential took the relaxation's first steps, and DFT finished it. No distortion of lower symmetry was looked for, except any that an order of spins or orbitals brings, so the crystal may be unstable against one.", "The hull is built from a list of measured and predicted phases of these elements, in the same method. Most of those were relaxed by a learned potential and then loosely by DFT, which in a few left the potential's cell as it was.", "In our tests the cohesive energies of 22 transition metals missed by 0.4 eV per atom on average, and a compound carries its elements' errors in proportion.", "A label such as Mo1 counts that element's sites, in the structure's order.", "The formation energy is relative to bcc Mo, N₂ molecules and solid Br₂.", "Our list of phases has no other structure of this formula, so none was compared.", "The gap of a halide in r²SCAN+rVV10 is typically 25 to 35% too narrow, by our tests."], "values": {"formation_energy_eV_per_atom": -0.528, "energy_above_hull_meV_per_atom": 97, "cohesive_energy_eV_per_atom": 3.58, "band_gap_eV": 1.22, "gap_is_direct": false, "least_direct_gap_eV": 1.3, "density_g_per_cm3": 4.26, "volume_Å3_per_atom": 27.25, "magnetic_order": "none", "dimensions_of_bonding": 2, "is_polar": false, "nearest_neighbours_Å": {"Mo–N": 1.67, "Mo–Br": 2.42}, "neighbours": {"Mo1 and Mo2": "2 N (1 at 1.67 to 1.68 and 1 at 2.07 to 2.09 Å) (95 to 100° apart) and 4 Br (3 at 2.42 to 2.53 and 1 at 3.07 to 3.11 Å) [MoN₂Br₄ octahedron, uneven bonds, angles 76 to 100°]", "N1 and N2": "2 Mo (1 at 1.67 to 1.68 and 1 at 2.07 to 2.09 Å) (166 to 178° apart)", "Br1 and Br2": "2 Mo (1 at 2.48 to 2.53 and 1 at 3.07 to 3.11 Å) (97 to 104° apart)", "Br3, Br4, Br5 and Br6": "1 Mo at 2.42 to 2.46 Å"}, "shortest_distances_of_other_pairs_Å": {"Mo–Mo": 3.73}, "lowest_mixture_of_other_formulas": [{"formula": "MoBr3", "space_group": "Pmmn", "share_of_atoms": 0.8, "formation_energy_eV_per_atom": -0.77, "structure_is_from": "the Materials Project"}, {"formula": "N2", "space_group": "P4_2/mnm", "share_of_atoms": 0.2, "formation_energy_eV_per_atom": -0.047, "structure_is_from": "the Materials Project"}], "energy_above_that_mixture_meV_per_atom": 97}, "structure": {"cell": {"a": 8.199, "b": 8.365, "c": 9.249, "alpha": 101.02, "beta": 107.15, "gamma": 108.65}, "sites": [["Mo", "2i", 0.0185, 0.0533, 0.2358], ["Mo", "2i", 0.1297, 0.3523, 0.6385], ["N", "2i", 0.0614, 0.1735, 0.6974], ["N", "2i", 0.0687, 0.2086, 0.4049], ["Br", "2i", 0.0889, 0.2455, 0.07], ["Br", "2i", 0.1921, 0.6497, 0.4791], ["Br", "2i", 0.2347, 0.5873, 0.8855], ["Br", "2i", 0.3166, 0.0203, 0.3012], ["Br", "2i", 0.3204, 0.036, 0.8743], ["Br", "2i", 0.4458, 0.3816, 0.6677]], "relaxed_in": "r²SCAN+rVV10", "before_relaxation": {"source": "a guess, made by putting other elements into another crystal's structure, and relaxing or resizing it with learned potentials", "space_group": "P-1", "cell": {"a": 8.375, "b": 8.537, "c": 9.504, "alpha": 99.48, "beta": 107.9, "gamma": 108.71}, "sites": [["Mo", "2i", 0.015, 0.0588, 0.2382], ["Mo", "2i", 0.1223, 0.3419, 0.6308], ["N", "2i", 0.062, 0.1654, 0.6893], ["N", "2i", 0.0617, 0.208, 0.3991], ["Br", "2i", 0.0857, 0.2392, 0.0701], ["Br", "2i", 0.1897, 0.6546, 0.4852], ["Br", "2i", 0.2226, 0.5683, 0.8672], ["Br", "2i", 0.304, 0.0196, 0.3047], ["Br", "2i", 0.3179, 0.037, 0.8784], ["Br", "2i", 0.4335, 0.3849, 0.654]]}}, "notes_on_the_results": {"notes": ["Through its 2 N and 4 Br, each Mo shares an edge with 1 Mo, and corners with 2 Mo (Mo–N–Mo 166 to 178°).", "The strongest bonds, judged by their lengths, form layers, and the shortest contact between those is Br–Br at 3.48 Å.", "No moments survive from a start with parallel spins.", "The band gap is indirect, from a point near k = (−0.57, 0.3, 0.23) to Γ. The least direct gap lies at a point near k = (−0.57, 0.3, 0.32). Here k is in the reciprocal axes of the conventional cell."]}, "run_times": {"relaxation_and_ground_state": ["The learned potential PET-MAD, first guess at the structure, which DFT may not use (20 atoms): 13 s on 4 vCPUs (AMD EPYC).", "r²SCAN+rVV10 single point (20 atoms, 18 k-points, spin-polarised): 33 s on 16 vCPUs (Intel Xeon).", "r²SCAN+rVV10 relaxation, 2 runs (20 atoms): 8 s (18 k-points, 9 steps) and 16 s (80 k-points, 2 steps) on 16 vCPUs.", "r²SCAN+rVV10 single point with band energies, 2 runs (20 atoms, 3×3×3 k-mesh): 8 s (bands at 59 k-points) and 40 s (bands at 97 k-points) on 16 vCPUs.", "Together these used 29 vCPU-minutes."]}}